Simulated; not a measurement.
{"formula": "NaCu2CmF8", "space_group": "I422", "property": "electric field gradients and quadrupole couplings", "method": {"name": "r²SCAN+U (U = 3 eV on Cu)", "program": "dft", "known_error": "In our tests on 74 crystals, none a known magnet or with a U, 83 quadrupole couplings lay typically 10% from the measured ones, but small ones can be far off, and in four salts with nearly degenerate d orbitals Fe's Mössbauer splittings were mostly 1.6 to 3 times too large."}, "notes": ["The gradients are for atoms at rest. Vzz is the tensor's principal value of largest size. A coupling is the size of eQVzz/h, for the isotope's tabulated quadrupole moment Q (Stone, IAEA, INDC(NDS)-0833, 2021).", "Spin–orbit coupling is left out, which can move the gradients at and beside Cm. In our tests it moved some heavy elements' by next to nothing, and Bi's in Bi₂Se₃ by over half.", "The gradients are those of the magnetic state, whose order, uneven filling of the orbitals or slight distortion can give a site a gradient or an asymmetry that the structure's symmetry forbids. Where it makes a site's atoms differ, the largest is given. An NQR line leaves out the hyperfine field of that order, which would split it.", "The remaining notes are on the crystal's structure and ground state.", "Nearly all the compounds of Cm from which the hull is built are copies of like elements' compounds, so a missing competing phase is likelier than usual.", "In our tests on five chlorides and bromides, the gap in r²SCAN with a U was up to 1.5 eV too narrow. We have tested no fluoride, whose gap may be several eV too narrow.", "With spin–orbit coupling a gap in r²SCAN+U is usually too narrow, so it needn't be nearer the real one than the gap without.", "r²SCAN+U can choose the wrong magnetic order, or give one to a crystal that really has none."], "caution": "The crystal's structure or ground state is in some doubt; see the notes after the results.", "structure": {"cell": {"a": 5.438, "c": 10.458}, "sites": [["Na", "2a", 0, 0, 0], ["Cu", "4d", 0, 0.5, 0.25], ["Cm", "2b", 0, 0, 0.5], ["F", "16k", 0.1734, 0.3185, 0.6241]], "relaxed_in": "r²SCAN+U (U = 3 eV on Cu)", "starting_structure": "a calculated one, made by putting other elements into a structure from the Materials Project or the Crystallography Open Database, with its cell estimated from like compounds, by learned potentials and a fit to DFT's volumes"}, "values": {"sites": {"Na": {"Vzz_1e21_V_per_m2": 0.22, "asymmetry": 0.0, "isotope": "23Na", "quadrupole_coupling_size_MHz": 0.545, "highest_NQR_line_MHz": 0.273}, "Cu": {"Vzz_1e21_V_per_m2": -16.0, "asymmetry": 0.04, "Vzz_axis": "at right angles to c", "isotope": "63Cu", "quadrupole_coupling_size_MHz": 85.4, "highest_NQR_line_MHz": 42.7}, "Cm": {"Vzz_1e21_V_per_m2": null}, "F": {"Vzz_1e21_V_per_m2": 8.04, "asymmetry": 0.37}}}, "ground_state": {"method": "r²SCAN+U", "program": "dft", "energy_above_hull_meV_per_atom": 1, "magnetic_order": "ferrimagnetic"}, "notes_on_the_results": {"notes": ["In 10²¹ V/m², Vzz comes out as +16.5 (asymmetry 0.00) at Cm. That isn't given as a value, since the f shell may be partly filled, and this calculation can't be relied on for which of its orbitals are filled.", "Among the atoms of Cu, Vzz lies along 2 different directions.", "By Löwdin's projections, Cu's d orbitals hold 9.17 electrons, and dxy + dx²−y² − (dxz + dyz)/2 − dz² is −0.75, with z along the axis of Vzz. These counts move charge from anions to cations, so they compare only between sites with like neighbours, and to about 0.03 electron. A positive imbalance makes Vzz more positive, but uneven p orbitals, which aren't counted, often outweigh it.", "The remaining notes are on the crystal's structure and ground state.", "The electrons with a U may settle in several states, and this is the lowest that a search found in this cell."]}, "run_times": {"this_property": ["r²SCAN+U single point with electric field gradients (12 atoms, 256 k-points, spin-polarised): 92 s on 4 vCPUs (Intel Xeon).", "r²SCAN+U single point (12 atoms, 256 k-points, spin-polarised): 2.1 min on 4 vCPUs (Intel Xeon).", "Together these used 15 vCPU-minutes."]}}